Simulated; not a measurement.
{"formula": "Ba2InNbO6", "space_group": "Fm-3m", "property": "quasiparticle band gap", "method": {"name": "G₀W₀ from r²SCAN, without phonons or spin–orbit coupling, but for the values that name the coupling", "program": "dft", "known_error": "In our tests on 47 oxides of early transition metals, G₀W₀ from r²SCAN was nearly always too wide: by 0.3 eV on average against ten band gaps, and by 1.2 against 37 edges of absorption. With Ti, V or Cr that is probably partly because our basis is incomplete."}, "notes": ["For the gap with spin–orbit coupling, each band edge is moved as the coupling moves it in r²SCAN.", "Excitons absorb light below this gap: by some tens of meV in a covalent semiconductor, by up to several tenths of an eV in an oxide, and by 1 to 4 eV where molecular ions or separate groups, such as NO₂⁻ or VO₄³⁻, hold them.", "The DFT code gives the quasiparticle levels, and our own scripts extrapolate them in plane waves and k-points and interpolate them onto a denser mesh of k-points.", "Coordinates of k are in the reciprocal axes of the conventional cell."], "structure": {"cell": {"a": 8.307}, "sites": [["Ba", "8c", 0.25, 0.25, 0.25], ["In", "4a", 0, 0, 0], ["Nb", "4b", 0.5, 0.5, 0.5], ["O", "24e", 0.2603, 0, 0]], "relaxed_in": "r²SCAN", "starting_structure": "a calculated one from the Materials Project"}, "values": {"band_gap_eV": 5.47, "gap_type": "indirect, but nearly direct", "valence_top_at": "Γ", "conduction_bottom_at": "X", "least_direct_gap_eV": 5.53, "least_direct_gap_at": "X", "numerical_error_eV": 0.07, "quasiparticle_weight_at_valence_top": 0.75, "quasiparticle_weight_at_conduction_bottom": 0.79, "gap_between_the_same_states_in_r²SCAN_eV": 4.04, "gap_between_the_same_states_with_bare_exchange_eV": 14.8, "band_gap_with_spin_orbit_eV": 5.47, "least_direct_gap_with_spin_orbit_eV": 5.53}, "ground_state": {"method": "r²SCAN", "program": "dft", "energy_above_hull_meV_per_atom": 0, "band_gap_eV": 4.04, "magnetic_order": "none"}, "notes_on_the_results": {"notes": ["Other k-points, in another valley or along a flat band, lie so near an edge in energy that whether the gap is direct is too close to tell. Taken at face value, the valence band is 0.02 eV lower at a point near k = (0.5, 0, 0) than at Γ, and the conduction band is 0.03 eV higher at a point near k = (0.57, 0, 0) than at X.", "On 64 k-points, with the screening and the empty bands cut off at 100 eV, G₀W₀'s gap is an unconverged 5.23 eV. Extrapolating the mesh, from 16 and 64 points, changes that by 0.00 eV. Extrapolating the basis, by runs with harder PAW files and cutoffs of up to 260 eV on a coarser mesh, and by a remainder that is fitted to higher cutoffs in small cells, changes it by +0.25 eV. The numerical error is about ±0.07 eV, mostly from the basis.", "Spin–orbit coupling changes r²SCAN's gap by under 0.02 eV."]}, "run_times": {"this_property": ["G₀W₀@r²SCAN quasiparticle energies with their ground state, 6 runs (10 atoms): from 8 s (4 k-points, 366 bands, 100 eV screening cutoff) to 31 s (4 k-points, 1,409 bands, 260 eV screening cutoff) on 4 vCPUs, summing to 1.8 min.", "r²SCAN single point with band energies (10 atoms, 4×4×4 k-mesh, bands at 4 k-points): 5 s on 4 vCPUs (Intel Xeon 6975P-C).", "r²SCAN+SOC single point with band energies (10 atoms, 4×4×4 k-mesh, with a search for the band edges over many further k-points): 13 s on 4 vCPUs (Intel Xeon 6975P-C).", "Together these used 8.3 vCPU-minutes."]}}